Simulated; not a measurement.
{"formula": "MgCd2O3", "space_group": "Cmc2_1", "property": "band gap under pressure", "method": {"name": "r²SCAN, from cells of slightly less and more volume with the shape and atoms relaxed, at 0 K", "program": "dft", "known_error": "In our tests of r²SCAN on nine mostly stiff crystals without moments, the gap's dE/d ln V was on average 1.0 eV from the measured one and its dE/dP 7 meV per GPa, though a soft crystal's error per GPa can be many times that."}, "notes": ["The remaining notes are on the crystal's structure and ground state.", "The gap of an oxide of Zn, Cd, In or tetravalent Sn in r²SCAN is often half the real one."], "values": {"gap_slope_with_pressure_meV_per_GPa": 17.7, "gap_slope_with_log_volume_eV": -1.92, "least_direct_gap_slope_with_log_volume_eV": -1.92, "hydrostatic_bulk_modulus_GPa": 109}, "structure": {"cell": {"a": 10.557, "b": 6.084, "c": 5.445}, "sites": [["Mg", "4a", 0, 0.1609, 0], ["Cd", "8b", 0.1628, 0.3277, 0.4904], ["O", "4a", 0, 0.1365, 0.3602], ["O", "8b", 0.1534, 0.3209, 0.9004]], "relaxed_in": "r²SCAN", "starting_structure": "a calculated one from the Alexandria database"}, "ground_state": {"method": "r²SCAN", "program": "dft", "energy_above_hull_meV_per_atom": 85, "band_gap_eV": 1.3, "magnetic_order": "none"}, "notes_on_the_results": {"notes": ["With 2% less and more volume (steps of 0.02 in ln V), and the shape and atoms relaxed, the pressure changes by +2.24 and −2.11 GPa, which is a bulk modulus of 109 GPa. Each 1% of volume changes a by 0.20%, b by 0.19% and c by 0.62%.", "The r²SCAN gap changes by +38 meV when squeezed and by −39 meV when stretched, so dE/d ln V is −1.92 eV and dE/dP is 17.7 meV per GPa.", "The gap stays direct, so the least direct gap has nearly the same slope."]}, "run_times": {"this_property": ["r²SCAN relaxation in a fixed cell, 8 runs (12 atoms, 216 k-points): from 8 s (1 step) to 31 s (2 steps) on 16 vCPUs, summing to 2.0 min.", "r²SCAN single point with band energies, 3 runs (12 atoms): from 9 s (72 k-points, bands at 50 k-points) to 12 s (60 k-points, bands at 35 k-points) on 4 vCPUs (AMD EPYC), summing to 30 s.", "Together these used 34 vCPU-minutes."]}}